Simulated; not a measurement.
{"formula": "LaPt3Ga6", "space_group": "P2_1/m", "property": "orbital make-up of the electronic states", "method": {"name": "r²SCAN, with Löwdin's projections of the states", "program": "our DFT code", "known_error": "In our tests on 61 crystals, our DFT code and VASP agreed within 0.05 eV on a centre and 1 point on a share nine times in ten, but another choice of orbitals often changes a share by 10 to 60% of itself, and typically moves a centre by 0.1 eV, or by 0.3 for an early metal's d and 0.7 for a metal's p."}, "notes": ["Our DFT code projects the states on free atoms' orbitals, made orthogonal by Löwdin's method, and our own script averages over energy, so counts and shares are approximate.", "A shell's centre is the mean energy of the middle 80% of its filled states, over all its element's atoms, and its marks are the means around their 10% and 90% points. Its count includes its share of the bonds, so a formally empty shell has one too.", "Energies are from the Fermi level, and states are counted down to −12 eV, or −17 for La 5d, Ga 4s and Ga 4p. A shell may have gaps between its marks, so its centre is a mean and needn't be a level. Weight in a distant band can pull a mark far out, and the centre too.", "Densities of states are of both spins, and are converged to about 5%, except beside narrow peaks and in dips. Those at the Fermi level are averaged over about 0.1 eV, so beside a steep edge they take in its tail.", "The rest of the states lies in shells that aren't named, such as most elements' outer s, or in no orbital, as between the atoms. Most metals' empty p shells aren't projected on, so their neighbours' counts and shares take in part of that weight.", "The d shell of La is wide enough to take in part of the neighbours' states, so its weight in the filled states and at the Fermi level can be too high.", "The f shell of La is empty in the free atom, so its count is mixed in from other states, and its weight in the filled states and at the Fermi level depends much on the projection.", "These states are calculated without spin–orbit coupling, which would split Pt 5d."], "values": {"filled_shells": {"La 5d": {"electrons_per_atom": 2.2, "centre_eV": -2.5, "lower_mark_eV": -7.1, "upper_mark_eV": -0.3}, "La 4f": {"electrons_per_atom": 0.2, "centre_eV": -1.73, "lower_mark_eV": -5.1, "upper_mark_eV": -0.2}, "Pt 5d": {"electrons_per_atom": 8.9, "centre_eV": -3.81, "lower_mark_eV": -5.7, "upper_mark_eV": -2.2}, "Ga 4s": {"electrons_per_atom": 1.1, "centre_eV": -6.82, "lower_mark_eV": -9.8, "upper_mark_eV": -2.0}, "Ga 4p": {"electrons_per_atom": 2.0, "centre_eV": -3.75, "lower_mark_eV": -8.3, "upper_mark_eV": -0.6}}, "states_at_the_fermi_level_per_eV_per_atom": 0.32, "mean_states_per_eV_per_atom_in_ranges_from_the_fermi_level": {"−1.5 to 0 eV": 0.43, "−0.3 to 0 eV": 0.4, "0 to 0.3 eV": 0.3, "0 to 1.5 eV": 0.3}, "shares_at_the_fermi_level_percent": {"Ga 4p": 49, "Pt 5d": 18, "La 5d": 17, "Ga 4s": 6, "La 4f": 3, "the rest": 6}, "states_at_the_fermi_level_per_eV_per_atom_of_its_element": {"La 5d": 0.53, "La 4f": 0.091, "Pt 5d": 0.19, "Ga 4s": 0.034, "Ga 4p": 0.26}}, "structure": {"cell": {"a": 8.945, "b": 4.326, "c": 9.41, "beta": 92.53}, "sites": [["La", "2e", 0.0542, 0.25, 0.2977], ["Pt", "2e", 0.1784, 0.25, 0.9012], ["Pt", "2e", 0.4033, 0.25, 0.16], ["Pt", "2e", 0.7174, 0.25, 0.483], ["Ga", "2e", 0.1868, 0.25, 0.6236], ["Ga", "2e", 0.4285, 0.25, 0.4324], ["Ga", "2e", 0.463, 0.25, 0.9031], ["Ga", "2e", 0.6922, 0.25, 0.2097], ["Ga", "2e", 0.7034, 0.25, 0.7496], ["Ga", "2e", 0.8969, 0.25, 0.9643]], "relaxed_in": "r²SCAN", "starting_structure": "a calculated one from the Alexandria database"}, "ground_state": {"method": "r²SCAN", "program": "our DFT code", "energy_above_hull_meV_per_atom": 42, "magnetic_order": "none"}, "notes_on_the_results": {"notes": ["Within 1.5 eV of the Fermi level the density of states, per eV and atom and averaged over about 0.1 eV, is highest (0.47) at −0.85 eV. Within 1.5 eV of the Fermi level it is lowest (0.27) at +0.40 eV."]}, "run_times": {"this_property": ["Our DFT code, r²SCAN single point with density of states (20 atoms, 128 k-points, 840-point k-mesh for the density of states): 3.0 min on 16 vCPUs (Intel Xeon)."]}}